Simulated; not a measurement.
{"formula": "ZnCl2", "space_group": "I-42d", "property": "dielectric response", "method": {"name": "r²SCAN perturbation theory for the field, and r²SCAN+rVV10 finite displacements for the vibrations, at 0 K", "program": "dft", "known_error": "In our tests against measurements, in r²SCAN, electronic permittivities of main-group and closed-shell compounds were typically 4% too high (65 crystals), and static ones under 20 were 4% off (85, mostly measured at room temperature)."}, "notes": ["The indices and the reflectance, at normal incidence, hold well below the gap and above the vibrations, and the polarisability is by Clausius and Mossotti's relation. A single permittivity is a mean over directions, and the single index and the reflectance follow from the mean electronic permittivity. The principal indices are listed lowest first, and the birefringence is their spread.", "Tensors have x along a and y in the plane of a and b, and a Born tensor is that of the atom at its site's listed position, with a row for each direction of the field.", "The listed frequencies are harmonic, at Γ and transverse, with each degenerate set given once. Stability away from Γ wasn't calculated.", "The static permittivity is for a cell that keeps its shape, so it leaves out any part from a piezoelectric strain.", "The remaining notes are on the crystal's structure and ground state.", "The gap of a halide in r²SCAN+rVV10 is typically 25 to 35% too narrow, by our tests."], "values": {"static_permittivity": 5.24, "electronic_permittivity": 3.0, "ionic_permittivity": 2.24, "refractive_index": 1.73, "principal_refractive_indices": [1.72, 1.72, 1.753], "birefringence": 0.033, "reflectance_below_the_gap": 0.072, "electronic_polarisability_Å3_per_formula_unit": 6.87, "static_permittivity_tensor": [[4.75, 0, 0], [0, 4.75, 0], [0, 0, 6.22]], "electronic_permittivity_tensor": [[2.96, 0, 0], [0, 2.96, 0], [0, 0, 3.07]], "born_charges_e": [{"site": "Zn", "mean": 1.98, "tensor": [[1.89, -0.26, 0], [0.26, 1.89, 0], [0, 0, 2.15]]}, {"site": "Cl", "mean": -0.99, "tensor": [[-0.81, 0, 0], [0, -1.08, -0.54], [0, -0.53, -1.07]]}], "infrared_active_frequencies_cm-1": [82, 100, 105, 267, 280, 296], "permittivity_that_each_adds": [0.31, 0.22, 0.71, 0.59, 0.34, 0.07], "other_optical_frequencies_cm-1": [121, 130, 234, 283, 307], "highest_polar_longitudinal_frequency_cm-1": 327}, "measured": ["Measured: refractive index 1.687 (α, at 589 nm, lower of two principal indices)."], "structure": {"cell": {"a": 5.287, "c": 10.303}, "sites": [["Zn", "4a", 0, 0, 0], ["Cl", "8d", 0.2503, 0.25, 0.125]], "relaxed_in": "r²SCAN+rVV10", "starting_structure": "a calculated one from the Materials Project"}, "ground_state": {"method": "r²SCAN+rVV10", "program": "dft", "energy_above_hull_meV_per_atom": 0, "magnetic_order": "none"}, "notes_on_the_results": {"notes": ["Of the 2.24 that the ions add to the mean permittivity, 0.71 comes from the vibration at 105 cm⁻¹ (kinetic energy 72% Cl and 28% Zn), 0.59 from that at 267 cm⁻¹ (55% Cl and 45% Zn) and 0.34 from that at 280 cm⁻¹ (76% Cl and 24% Zn). The lowest vibration that adds 0.1 or more is at 82 cm⁻¹ (85% Cl and 15% Zn), and adds 0.31. The polar vibrations' mean frequency, weighted by what each adds and taken over inverse squares, is 124 cm⁻¹.", "The lowest optical vibration's kinetic energy is 85% Cl and 15% Zn, and the highest one's 100% Cl."]}, "run_times": {"this_property": ["r²SCAN+rVV10 finite-difference Γ-point phonons with their ground state (6 atoms, 75 k-points): 14 s on 16 vCPUs (AMD EPYC).", "r²SCAN DFPT permittivity and Born charges with their ground state (6 atoms, 75 k-points, further k-points of its own for the field's response): 12 s on 4 vCPUs (AMD EPYC).", "Together these used 4.5 vCPU-minutes."]}}